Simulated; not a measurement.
{"material": "amorphous Hf₈₈Si₁₂ oxide", "nominal_atomic_percent": {"Hf": 29.33, "O": 66.67, "Si": 4.0}, "how_its_cells_were_made": "The learned potential PET-MAD-S 1.6 cooled 6 melts of about 99 atoms (starting temperature 4100 to 4500 K) at 91 to 99 K/ps, with its pressure corrected to DFT's, to 45% of their starting temperature, and then to 300 K in a few ps. VASP, in r²SCAN+rVV10 without spin, then relaxed each glass's atoms and volume at 0 K. Springs kept the hot anions from pairing. So fast a quench leaves more disorder than a real glass has, and the composition may really crystallise or unmix.", "cell": "Number 2 of 6. One cell's values scatter about the glass's.", "atoms_in_the_cell": {"Hf": 29, "O": 66, "Si": 4}, "structure": {"method": "A learned potential's quench, last relaxed in r²SCAN+rVV10 by our DFT code.", "cubic_cell_side_angstrom": 10.785, "positions_angstrom": {"Hf": [[9.17, 4.06, 8.47], [2.76, 2.48, 9.51], [1.41, 0.48, 6.83], [5.32, 0.44, 10.17], [0.82, 5.18, 5.79], [8.6, 0.83, 8.06], [4.98, 6.46, 0.29], [3.64, 3.81, 2.14], [4.16, 8.72, 6.0], [2.38, 0.49, 1.13], [2.9, 9.0, 9.64], [4.61, 4.32, 5.18], [6.08, 2.83, 7.93], [7.57, 4.65, 3.18], [4.6, 0.98, 4.84], [10.05, 1.77, 0.6], [5.17, 8.99, 2.17], [3.35, 5.9, 7.79], [10.47, 8.58, 4.22], [7.59, 9.99, 4.88], [8.48, 9.75, 1.7], [2.72, 7.2, 3.45], [6.59, 6.05, 7.67], [1.08, 8.1, 7.13], [9.71, 2.43, 5.65], [1.28, 5.73, 10.32], [0.36, 4.57, 2.61], [10.45, 9.1, 9.92], [7.11, 8.62, 9.73]], "O": [[1.29, 8.54, 3.11], [3.41, 2.26, 0.87], [2.64, 4.48, 9.25], [10.64, 3.85, 4.54], [8.36, 1.08, 1.93], [2.04, 4.92, 1.3], [10.02, 8.0, 8.03], [4.98, 6.96, 6.71], [1.62, 9.61, 0.32], [9.32, 10.15, 3.67], [3.46, 6.81, 9.79], [8.75, 9.92, 8.98], [8.43, 0.55, 6.01], [9.87, 3.39, 1.64], [1.22, 5.92, 3.9], [1.82, 3.13, 3.15], [8.11, 2.76, 7.11], [7.68, 5.91, 1.54], [3.88, 5.38, 3.6], [4.95, 4.7, 0.99], [7.16, 4.37, 8.79], [1.21, 9.86, 8.41], [2.48, 7.58, 5.49], [3.8, 7.52, 1.64], [9.37, 5.61, 3.24], [2.8, 4.74, 6.08], [6.93, 9.29, 3.04], [3.06, 8.24, 7.76], [5.09, 9.36, 9.41], [10.49, 7.01, 5.81], [1.13, 1.75, 10.58], [9.95, 10.5, 0.5], [6.69, 3.11, 2.24], [0.54, 9.55, 5.81], [10.53, 4.78, 9.65], [7.51, 7.94, 7.73], [5.71, 10.05, 5.66], [6.19, 6.73, 9.46], [9.14, 2.23, 9.58], [10.47, 3.88, 6.95], [8.33, 2.77, 4.08], [3.25, 10.63, 6.0], [6.44, 0.91, 3.82], [4.82, 2.39, 9.42], [3.28, 0.3, 9.85], [6.47, 5.03, 4.77], [0.68, 1.01, 2.27], [5.03, 4.61, 7.4], [9.31, 8.0, 2.51], [8.83, 8.15, 0.06], [6.97, 10.32, 0.26], [10.43, 1.28, 7.31], [5.14, 2.35, 6.18], [8.58, 5.85, 7.13], [8.52, 8.31, 5.52], [10.58, 6.13, 1.12], [4.3, 8.53, 3.97], [4.38, 10.54, 1.28], [4.39, 2.83, 3.85], [0.77, 1.43, 5.0], [6.61, 0.91, 8.55], [2.9, 0.73, 3.42], [1.1, 7.65, 9.74], [2.38, 1.94, 7.69], [6.2, 7.98, 0.81], [1.36, 6.11, 7.63]], "Si": [[1.5, 1.58, 3.55], [8.97, 7.46, 6.89], [9.16, 6.55, 1.81], [7.44, 1.9, 2.98]]}}, "density": {"method": "The volume that VASP's r²SCAN+rVV10 gave after the learned potential's quench.", "known_error": "It was 4% from the measured density (root mean square) in 45 oxide glasses and dense films.", "g_per_cm3": 8.4}, "thermal_conductivity": {"method": "Calculated by the harmonic theory of Allen and Feldman, in r²SCAN+rVV10 without spin, by our plane-wave PAW DFT code. That relaxed the cell's atoms again at its volume, to 0.003 eV/Å, and found its force constants by perturbation theory, at 500 eV and Γ. They were interpolated to 4×4×4 wavevectors, with the long-ranged forces of the Born charges. A mode's diffusivity sums its couplings to the others by the heat flux, and we gave that sum's delta function a Gaussian's standard deviation of 1.2 meV, which is four spacings of the lower half of the modes. The modes have Bose–Einstein statistics, and the structure is frozen at every temperature. Anharmonicity, the long free paths of sound waves, any electrons' heat and a film's interfaces are left out.", "known_error": "It usually reads low, and it failed its check on films. For about 55 bulk oxide glasses at room temperature, it gave a median 0.8 of the measured value, and 0.65 to 1.1 for eight in ten. About a quarter of those were measured as diffusivities, which we multiplied by our own heat capacities. For 19 oxide and nitride films the median was 0.8 too, but that range was 0.5 to 1.6, and it predicted the changes between one laboratory's films no better than assuming none. In–Zn and In–Ga–Zn oxides read 0.45 to 0.75, and no oxide of Hf or Zr could be checked. Other temperatures are nearly unchecked, and the cold values can be much lower still, as Si₃N₄'s was at 100 K.", "at_300_k_w_per_m_k": 0.766, "along_x_y_and_z_at_300_k_w_per_m_k": [0.826, 0.732, 0.74], "by_temperature_w_per_m_k": {"100 K": 0.379, "150 K": 0.518, "200 K": 0.626, "250 K": 0.707, "300 K": 0.766, "400 K": 0.842, "500 K": 0.885, "600 K": 0.912}}, "dielectric_response": {"method": "Perturbation theory in r²SCAN+rVV10 by our DFT code, on a shifted 2×2×2 mesh, with the ions' part from the harmonic modes at Γ. One soft mode can dominate that part in a cell.", "known_error": "These weren't themselves checked against measurements. In 356 oxide cells both constants were a median 2% above those of a method in VASP, whose static constant erred by about 25% against measured oxides. That one was 1.6 to 1.8 times too high for five of nine films with much La or Zr, and only 0.4 to 0.6 of the four highest measured constants, those of Nb₂O₅, SrTa₂O₆, LaLuO₃ and a bismuth borate.", "electronic_dielectric_constant": 4.01, "static_dielectric_constant": 14.9, "mean_born_charges_e": {"Hf": 4.92, "O": -2.38, "Si": 3.56}}, "run_times": ["r²SCAN+rVV10 relaxation, perturbation theory with a field and Allen–Feldman sums in our DFT code (99 atoms): 639 s on 16 vCPUs (AMD EPYC)."]}